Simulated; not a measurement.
{"formula": "Sn3Se2S", "space_group": "Immm", "property": "Mössbauer parameters", "of": {"nucleus": "119Sn"}, "method": {"name": "r²SCAN+rVV10", "program": "dft", "known_error": "These runs use's own PAW data, which differ from the ground state's."}, "notes": ["The parameters are for atoms at rest. Velocities are for the γ ray of 23.87 keV. The splitting has the sign of eQVzz, for the excited level's tabulated quadrupole moment Q of −132 mb (Stone, IAEA, INDC(NDS)-0833, 2021). A site's number counts its element's sites in the structure's order.", "The isomer shift is against CaSnO₃ or SnO₂, from the density at the nucleus by a straight line that is fitted to the measured shifts of 27 sites. How well it ranks similar crystals hasn't been tested.", "Spin–orbit coupling is left out, which can move the gradients at and beside Sn. In our tests it moved some heavy elements' by next to nothing, and Bi's in Bi₂Se₃ by over half.", "The remaining notes are on the crystal's structure and ground state.", "The ground state's two gaps alone don't show whether spin–orbit coupling has inverted the bands."], "caution": "The crystal's structure or ground state is in some doubt; see the notes after the results.", "values": {"sites": {"Sn1": {"isomer_shift_mm_per_s": 3.74, "quadrupole_splitting_mm_per_s": -0.45, "Vzz_1e21_V_per_m2": 5.47, "asymmetry": 0.02, "Vzz_axis": "along b (towards a neighbouring S)"}, "Sn2": {"isomer_shift_mm_per_s": 3.72, "quadrupole_splitting_mm_per_s": 0.2, "Vzz_1e21_V_per_m2": -2.46, "asymmetry": 0.05, "Vzz_axis": "along b (towards a neighbouring Se)"}}, "mean_isomer_shift_mm_per_s": 3.73}, "structure": {"cell": {"a": 4.182, "b": 5.924, "c": 12.55}, "sites": [["Sn", "2a", 0, 0, 0], ["Sn", "4i", 0, 0, 0.3397], ["Se", "4j", 0.5, 0, 0.1688], ["S", "2d", 0.5, 0, 0.5]], "relaxed_in": "r²SCAN+rVV10", "starting_structure": "a calculated one from the Alexandria database"}, "ground_state": {"method": "r²SCAN+rVV10", "program": "dft", "energy_above_hull_meV_per_atom": 63, "magnetic_order": "none"}, "notes_on_the_results": {"notes": ["By Löwdin's projections in the DFT code, Sn1's valence shell holds 1.89 s and 1.71 p electrons, of which the p orbital along the axis of Vzz holds 0.54 electrons, and the two across it 0.59 each on average; Sn2's valence shell holds 1.88 s and 1.73 p electrons, of which the p orbital along the axis of Vzz holds 0.59 electrons, and the two across it 0.57 each on average. These counts move charge from anions to cations, so they compare only between sites with like neighbours, and to about 0.03 electron. In our tests an imbalance of under 0.2 electron followed the gradient poorly. In a few test crystals an s electron was worth about +3.6 mm/s of shift, and a p electron −0.4.", "The remaining notes are on the crystal's structure and ground state.", "The ground state's bands, in r²SCAN+rVV10, touch or overlap only slightly, and that functional can close a real gap."]}, "run_times": {"this_property": ["r²SCAN+rVV10 single point with electric field gradients (6 atoms, 2,560 k-points): 53 s on 4 vCPUs (Intel Xeon).", "r²SCAN+rVV10 single point with electric field gradients on a coarser k-mesh as a check (6 atoms, 1,125 k-points): 27 s on 4 vCPUs (Intel Xeon).", "r²SCAN+rVV10 single point (6 atoms, 243 k-points): 15 s on 4 vCPUs (AMD EPYC).", "Together these used 6.3 vCPU-minutes."]}}